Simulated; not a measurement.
{"material": "amorphous Al₃₉Zn₃₅In₂₆ oxide", "family": "amorphous oxide semiconductors", "design": {"base": "In", "second": "Al", "second_percent": 39, "third": "Zn", "third_percent": 35, "fourth": null, "fourth_percent": 0}, "nominal_atomic_percent": {"Al": 16.77, "In": 11.18, "O": 56.99, "Zn": 15.05}, "method": "One cell of this glass, which learned potentials quenched from the melt and DFT then relaxed. One cell's values scatter about the glass's. Springs kept the hot anions from pairing. So fast a quench leaves more disorder than a real glass has, and the composition may really crystallise or unmix. VASP then calculated the cells in r²SCAN+rVV10 at one k-point, without spin. A learned potential proposes how the ions follow a strain or a field, and directions in which it slides are pinned. That can leave one cell's modulus a fifth too high. The moduli are Voigt's averages, an upper bound. Neighbours are counted within 1.32 times the cation's usual distance to its three nearest anions, and their means are over the cations. The mean bond length averages each kind of bond's median. The formation energy is from the elements' crystals and molecules, with no correction. The electrons' responses are plain r²SCAN's. The spectrum is of independent electrons on a finer mesh, with the empty bands raised by HSE06's shift. Tauc's line is fitted where α is 30,000 to 200,000 per cm, and no gap is given where it ends well below the cells' lowest transitions. The index is at 633 nm, from ε∞ in a finite field, with that spectrum's dispersion.", "check_against_measurements": {"summary": "Against measurements on dense films and bulk glasses of oxides and oxynitrides, this method's mean error, and its root-mean-square error in a change, were: density 1% low and 5% (45 cases); Young's modulus 18% low and 21% (29 cases); index 1% high and 3% (34 cases); dielectric constant κ 3% low and 37% (76 cases); Tauc gap 13% low and 23% (31 cases, and 1 with no value). Over amorphous materials of all sorts, they were 1% high and 2% for 50 bond lengths, and 1% high and 13% for 53 coordination numbers. No formation energy or thermal conductivity was compared.", "properties": {"density": {"bar": "met", "least_change_taken_as_resolved": "12%"}, "Young's modulus": {"bar": "missed, with an error in a change of 21% (23% among films), against a bar of 11% and 64% for predicting no change", "least_change_taken_as_resolved": "26%"}, "refractive index": {"bar": "missed, with an error in a change of 4.1% among films, against a bar of 3.5% and 19% for predicting no change", "least_change_taken_as_resolved": "7%"}, "dielectric constant κ": {"bar": "missed, with an error in a change of 37% (45% among films), against a bar of 15% and 90% for predicting no change", "least_change_taken_as_resolved": "57%"}, "mean bond length": {"bar": "missed, with an error in a change of 2.7% among films, against a bar of 2% and 22% for predicting no change", "least_change_taken_as_resolved": "4%"}, "mean coordination number": {"bar": "missed, with an error in a change of 13% (15% among films), against a bar of 10% and 69% for predicting no change", "least_change_taken_as_resolved": "17%"}}}, "atoms_in_the_cell": {"Al": 17, "In": 11, "O": 57, "Zn": 15}, "density_g_per_cm3": 5.133, "youngs_modulus_gpa": 133.908, "mean_coordination": 4.628, "mean_bond_length_angstrom": 1.968, "formation_energy_ev_per_atom": -2.34, "static_dielectric_constant": 12.141, "refractive_index": 1.901, "bulk_modulus_gpa": 127.723, "shear_modulus_gpa": 50.521, "electronic_dielectric_constant": 3.499, "hse06_gap_between_levels_at_gamma_ev": 3.326, "failures": [], "structure_from_the_learned_potential": {"cubic_cell_side_angstrom": 10.549, "positions_angstrom": {"Al": [[8.668, 7.256, 7.19], [7.548, 0.456, 10.449], [8.096, 3.733, 6.587], [5.565, 5.992, 6.798], [6.895, 2.608, 1.6], [3.034, 4.299, 7.115], [1.562, 2.442, 9.519], [1.696, 5.732, 3.575], [1.844, 7.527, 1.039], [9.949, 0.541, 5.14], [2.083, 9.822, 3.674], [9.811, 1.755, 8.182], [10.221, 8.232, 4.364], [9.957, 2.389, 0.914], [9.933, 5.528, 1.537], [7.126, 1.57, 4.523], [3.66, 3.586, 1.271]], "In": [[7.397, 5.905, 4.159], [4.61, 7.58, 3.323], [5.755, 8.642, 7.897], [5.846, 3.784, 9.278], [0.047, 9.641, 8.365], [2.574, 7.4, 5.981], [0.684, 6.68, 8.883], [1.864, 2.674, 4.028], [4.971, 8.71, 0.423], [10.241, 9.65, 1.425], [4.601, 4.27, 4.023]], "O": [[6.016, 4.922, 5.503], [0.847, 4.468, 4.478], [4.603, 7.434, 6.458], [8.296, 1.144, 8.933], [9.77, 5.957, 7.599], [10.419, 3.064, 9.828], [8.46, 5.856, 2.407], [3.68, 10.408, 7.209], [1.544, 8.334, 7.682], [10.146, 3.804, 1.91], [9.713, 3.254, 7.264], [2.028, 6.219, 10.271], [0.781, 0.955, 8.916], [6.048, 1.25, 0.703], [5.294, 2.005, 8.347], [4.273, 7.871, 9.155], [3.375, 8.995, 4.543], [1.884, 5.601, 7.069], [5.454, 9.464, 2.297], [0.658, 8.5, 10.364], [0.549, 9.816, 4.605], [5.485, 0.981, 4.42], [7.127, 3.939, 0.419], [7.488, 2.799, 3.302], [7.437, 4.348, 8.104], [7.331, 2.265, 6.111], [6.438, 9.972, 6.517], [4.474, 4.592, 0.093], [5.65, 5.678, 2.873], [9.304, 8.53, 2.909], [0.977, 7.124, 4.608], [6.643, 7.87, 4.05], [8.356, 9.552, 0.572], [9.02, 7.979, 5.639], [9.551, 6.018, 10.391], [0.882, 6.35, 2.082], [4.52, 5.0, 7.863], [6.215, 9.932, 9.524], [4.985, 2.878, 2.292], [9.883, 0.452, 6.887], [2.725, 4.151, 2.689], [2.45, 3.007, 8.13], [10.517, 1.986, 4.398], [6.958, 6.931, 7.393], [1.649, 9.08, 2.144], [3.321, 6.105, 4.311], [3.597, 7.428, 1.453], [8.34, 0.273, 4.462], [8.741, 4.711, 5.246], [2.736, 0.879, 3.184], [6.706, 7.406, 0.609], [8.391, 1.672, 1.017], [3.389, 10.228, 10.384], [8.976, 8.386, 8.495], [3.383, 3.254, 5.639], [0.44, 1.02, 1.288], [2.691, 2.436, 0.325]], "Zn": [[9.404, 3.506, 3.729], [4.886, 0.791, 2.604], [6.911, 1.021, 7.55], [4.772, 0.872, 9.808], [3.805, 6.079, 9.672], [2.311, 0.597, 1.156], [7.403, 8.587, 2.252], [4.65, 10.189, 5.514], [9.076, 4.533, 9.156], [3.683, 1.738, 7.18], [0.122, 4.829, 6.222], [7.517, 9.201, 5.114], [6.73, 5.606, 1.258], [2.939, 9.335, 8.676], [8.363, 7.726, 10.223]]}}, "structure_relaxed_by_dft": {"cubic_cell_side_angstrom": 10.535, "positions_angstrom": {"Al": [[8.649, 7.241, 7.184], [7.529, 0.449, 10.436], [8.08, 3.74, 6.583], [5.562, 5.976, 6.793], [6.884, 2.607, 1.596], [3.025, 4.298, 7.112], [1.562, 2.437, 9.513], [1.708, 5.715, 3.566], [1.839, 7.515, 1.033], [9.933, 0.538, 5.134], [2.08, 9.808, 3.671], [9.799, 1.761, 8.17], [10.21, 8.208, 4.363], [9.934, 2.386, 0.915], [9.92, 5.525, 1.534], [7.115, 1.585, 4.52], [3.66, 3.585, 1.272]], "In": [[7.394, 5.904, 4.151], [4.606, 7.559, 3.316], [5.747, 8.632, 7.882], [5.834, 3.77, 9.258], [0.026, 9.634, 8.372], [2.576, 7.399, 5.973], [0.69, 6.671, 8.855], [1.864, 2.669, 4.019], [4.967, 8.701, 0.418], [10.221, 9.644, 1.429], [4.614, 4.246, 4.025]], "O": [[6.018, 4.909, 5.498], [0.846, 4.459, 4.469], [4.602, 7.417, 6.445], [8.29, 1.145, 8.932], [9.751, 5.946, 7.598], [10.399, 3.052, 9.815], [8.446, 5.863, 2.395], [3.678, 10.386, 7.193], [1.525, 8.337, 7.66], [10.131, 3.801, 1.906], [9.693, 3.256, 7.254], [2.023, 6.208, 10.251], [0.787, 0.953, 8.902], [6.033, 1.247, 0.699], [5.281, 2.0, 8.327], [4.267, 7.864, 9.137], [3.369, 8.975, 4.533], [1.882, 5.606, 7.07], [5.449, 9.446, 2.294], [0.657, 8.49, 10.346], [0.548, 9.798, 4.604], [5.475, 0.997, 4.41], [7.133, 3.927, 0.399], [7.468, 2.814, 3.299], [7.414, 4.356, 8.093], [7.319, 2.27, 6.106], [6.432, 9.956, 6.505], [4.483, 4.587, 0.097], [5.648, 5.661, 2.869], [9.296, 8.516, 2.91], [0.984, 7.105, 4.598], [6.628, 7.855, 4.051], [8.341, 9.533, 0.575], [9.005, 7.959, 5.632], [9.548, 6.013, 10.375], [0.886, 6.337, 2.077], [4.515, 4.988, 7.854], [6.209, 9.921, 9.509], [4.989, 2.879, 2.283], [9.868, 0.456, 6.877], [2.723, 4.146, 2.688], [2.443, 3.008, 8.125], [10.505, 1.981, 4.391], [6.944, 6.919, 7.394], [1.648, 9.071, 2.138], [3.327, 6.085, 4.311], [3.59, 7.42, 1.45], [8.326, 0.285, 4.446], [8.725, 4.713, 5.242], [2.74, 0.875, 3.186], [6.686, 7.392, 0.594], [8.374, 1.657, 1.032], [3.385, 10.206, 10.369], [8.949, 8.38, 8.478], [3.376, 3.241, 5.641], [0.44, 1.025, 1.286], [2.699, 2.43, 0.327]], "Zn": [[9.4, 3.509, 3.734], [4.882, 0.788, 2.592], [6.897, 1.014, 7.541], [4.753, 0.875, 9.786], [3.812, 6.074, 9.665], [2.305, 0.578, 1.156], [7.399, 8.569, 2.249], [4.652, 10.171, 5.491], [9.042, 4.524, 9.166], [3.666, 1.734, 7.157], [0.119, 4.838, 6.207], [7.506, 9.192, 5.097], [6.712, 5.588, 1.244], [2.921, 9.318, 8.664], [8.357, 7.707, 10.208]]}}, "run_times": ["melt and quench on the learned potential PET-MAD-S 1.6, 6 runs (100 atoms): 3,925 to 9,068 s each on 4 vCPUs (AMD EPYC, Intel Xeon).", "r²SCAN+rVV10 relaxation in VASP, 6 runs (100 atoms): 503 to 1,659 s each on 16 vCPUs (AMD EPYC, Intel Xeon).", "r²SCAN response to a field in VASP, 4 runs (100 atoms): 1,239 to 2,179 s each on 16 vCPUs (AMD EPYC, Intel Xeon).", "r²SCAN+rVV10 force constants in VASP, 4 runs (100 atoms): 1,021 to 1,356 s each on 16 vCPUs (Intel Xeon).", "r²SCAN+rVV10 elastic constants in VASP, 6 runs (100 atoms): 1,748 to 3,411 s each on 16 vCPUs (AMD EPYC, Intel Xeon).", "HSE06 levels in VASP, 4 runs (100 atoms): 156 to 264 s each on 16 vCPUs (AMD EPYC, Intel Xeon).", "r²SCAN optical spectrum in VASP, 4 runs (100 atoms): 1,050 to 2,049 s each on 16 vCPUs (AMD EPYC, Intel Xeon)."]}